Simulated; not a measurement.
{"formula": "Si5O(PO4)6", "space_group": "R-3", "property": "point defect", "of": {"defect": "Nb on Si's site", "site": ["Si", "6c", 0, 0, 0.1799]}, "method": {"name": "HSE06 supercell at one k-point, with the atoms held where r²SCAN left them after a search in PBEsol, and corrected for its size", "program": "VASP 6.6.1, with our DFT code for the band gap and the permittivities, and pydefect 0.10.1 for the correction"}, "notes": ["VASP then ran HSE06 on five of the defect's structures and on the perfect cell, with the atoms held. Those are the states that were stable in r²SCAN or might become so, with any other spin that lay lowest in PBEsol but that neither of the two could hold, and the hybrid hasn't tested any other charge. The valence-band top is the perfect cell's highest level, moved by r²SCAN's step from its k-point to the true top, and the gap of 7.8 eV is HSE06's by our DFT code.", "Where Nb has a partly filled d or f shell, its levels are less sure, since its structures and spins come from semilocal functionals, and a hybrid too can misplace such a shell.", "Each charge's spin was chosen at a k-point that splits degenerate levels, and in PBEsol unless another came close there, so a higher one may be the true one. Only the nearest neighbours are listed, so longer bonds may be left out.", "The remaining notes are on the crystal's structure and ground state.", "The gap in r²SCAN is typically 20 to 30% too narrow, by our tests."], "caution": "Some of these results are doubtful; see the notes after them.", "values": {"host_band_gap_eV": 7.84, "stable_charges": [1, 0, -1, -3], "further_charges_may_be_stable": true, "transition_levels": [{"charges": "+1/0", "above_valence_band_eV": 3.73, "below_conduction_band_eV": 4.11}, {"charges": "0/-1", "above_valence_band_eV": 5.5, "below_conduction_band_eV": 2.35}, {"charges": "-1/-3", "above_valence_band_eV": 6.24, "below_conduction_band_eV": 1.6}]}, "structure": {"cell": {"a": 7.868, "c": 24.196}, "sites": [["Si", "3a", 0, 0, 0], ["Si", "6c", 0, 0, 0.1799], ["Si", "6c", 0, 0, 0.4342], ["P", "18f", 0.0191, 0.2856, 0.9075], ["O", "3b", 0, 0, 0.5], ["O", "18f", 0.0206, 0.8188, 0.4101], ["O", "18f", 0.0647, 0.2092, 0.9593], ["O", "18f", 0.0804, 0.8742, 0.7783], ["O", "18f", 0.0828, 0.87, 0.1374]], "relaxed_in": "r²SCAN", "starting_structure": "a calculated one from the Materials Project"}, "ground_state": {"method": "r²SCAN", "program": "our DFT code", "energy_above_hull_meV_per_atom": 0, "magnetic_order": "none"}, "notes_on_the_results": {"notes": ["Charges from +1 to −3 were calculated, in a supercell of 108 atoms whose images lie 9.3 Å apart. There, at one mean-value k-point, away from Γ, VASP relaxed 27 defect structures with PBEsol, and then, with r²SCAN, the best at each charge that the defect held. A relaxation stops, often at its first step in the second functional, once it is predicted to gain under 4 meV more in the first or 8 meV in the second, and that gain is counted. One that runs out of steps may have up to 50 meV left. The size correction (after Kumagai and Oba) uses a static permittivity of 5.0 to 5.4 by axis. Of three sites it is on the one that is lowest at a charge of +1, by 0.05 and 0.88 eV in PBEsol. Its other charges were started only there, and on another site its levels may differ.", "As the Fermi level rises through the gap, the defect's charge goes from +1 to 0, then −1, then −3. (+1/0) lies 3.73 eV above the valence-band top and 4.11 eV below the conduction-band bottom. (0/−1) lies 5.50 eV above the valence-band top and 2.35 eV below the conduction-band bottom. (−1/−3) lies 6.24 eV above the valence-band top and 1.60 eV below the conduction-band bottom. It takes more than one electron at once, but there the charge −2 lies 0.02 eV higher, so near that a negative U isn't shown.", "Counting from the valence-band top, the study from r²SCAN's energies, in the same gap, has (+1/0) at 4.02 eV; (0/−1) at 5.62 eV; (−1/−2) at 5.96 eV; (−2/−3) at 6.34 eV.", "At a charge of +1, it has 6 O at 1.92 to 2.02 Å, where Si had 6 O at 1.74 to 1.79 Å. At a charge of 0, with one unpaired electron and 94% of the atoms' spin on one Nb, it has 6 O at 1.97 to 2.08 Å, where Si had 6 O at 1.74 to 1.79 Å. At a charge of −1, with two unpaired electrons and 95% of the atoms' spin on one Nb, it has 6 O at 2.04 to 2.15 Å, where Si had 6 O at 1.74 to 1.79 Å. At a charge of −3, with two unpaired electrons and 93% of the atoms' spin on one Nb, it has 5 O at 2.03 to 2.24 Å, where Si had 6 O at 1.74 to 1.79 Å (of which 1 O is now 2.58 Å away), and lies 0.6 Å off the site, and one O atom has moved 1.9 Å away from the defect's site.", "HSE06 often makes so wide a gap too narrow, by a few tenths of an eV or, in the widest, by over 2 eV, so levels may lie further from one edge or both than is given, and one just inside the true gap may be missed."], "on_the_method": {"known_error": "Twenty donors' levels were 0.13 eV from measured ones on average, but the eight deeper than 0.1 eV were 0.3 off and the worst 1.2."}}, "run_times": {"this_property": ["Our DFT code, r²SCAN single point (36 atoms, 25 k-points): 10 s on 4 vCPUs (AMD EPYC).", "Our DFT code, HSE06 single point with band energies (36 atoms, 16 k-points, bands at 1 k-point): 66 s on 16 vCPUs (AMD EPYC).", "Our DFT code, r²SCAN single point with band energies (36 atoms, 4×4×4 k-mesh, bands at 4 k-points): 8 s on 16 vCPUs (AMD EPYC).", "Our DFT code, r²SCAN DFPT Γ-point phonons, permittivity and Born charges with their ground state (36 atoms, 25 k-points, further k-points of its own for the field's response): 82 s on 16 vCPUs (AMD EPYC).", "pydefect, finite-size charge corrections, 33 runs: 2 to 3 s each on 4 vCPUs (AMD EPYC), summing to 85 s.", "Its runs, timed or not, include those on the perfect crystal, and the semilocal search for the defect's structures."]}}